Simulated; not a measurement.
{"formula": "Rb2Cr2TiSe6", "space_group": "C2/m", "property": "band gap", "method": {"name": "HSE06, without phonons or spin–orbit coupling", "program": "dft", "known_error": "In our tests on 44 magnetic insulators of 3d metals, HSE06 missed the measured gap, mostly an edge of absorption, by 0.7 eV on average, and was usually too wide."}, "notes": ["The least direct gap is taken within one spin.", "HSE06 can open a false gap in a magnetic chalcogenide, pnictide or intermetallic compound of V, Cr, Fe, Co or Ni that is really a metal, or make a real gap far too wide: in one of our tests three times the measured one.", "Coordinates of k are in the reciprocal axes of the conventional cell.", "The remaining notes are on the crystal's structure and ground state.", "r²SCAN+rVV10 can choose the wrong magnetic order, or give one to a crystal that really has none."], "caution": "The crystal's structure or ground state is in some doubt; see the notes after the results.", "structure": {"cell": {"a": 6.401, "b": 11.102, "c": 8.275, "beta": 104.8}, "sites": [["Rb", "4g", 0, 0.1656, 0], ["Cr", "4h", 0, 0.3325, 0.5], ["Ti", "2c", 0, 0, 0.5], ["Se", "4i", 0.2802, 0, 0.3234], ["Se", "8j", 0.2275, 0.1663, 0.6764]], "relaxed_in": "r²SCAN+rVV10", "starting_structure": "a calculated one from the Alexandria database"}, "values": {"band_gap_eV": 1.24, "gap_type": "between opposite spins", "valence_top_at": "Γ", "conduction_bottom_at": "zone-boundary point k = (0, 1, 0)", "least_direct_gap_eV": 1.38, "least_direct_gap_at": "Γ"}, "ground_state": {"method": "r²SCAN+rVV10", "program": "dft", "energy_above_hull_meV_per_atom": 14, "band_gap_eV": 0.72, "magnetic_order": "ferromagnetic", "kind_of_order_is_decided_in_this_method": false}, "notes_on_the_results": {"notes": ["The valence top is in the majority spin, and the conduction bottom in the other.", "The remaining notes are on the crystal's structure and ground state.", "The magnetic order is undecided, since the lowest states are too close to rank with confidence."]}, "run_times": {"this_property": ["HSE06 single point with band energies (11 atoms, 30 k-points, bands at 5 k-points, spin-polarised): 56 s on 16 vCPUs (Intel Xeon)."]}}